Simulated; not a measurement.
{"series": "On fluorides and fluorinated surfaces, Ga(CH₃)₃ hands one CH₃ to a metal atom, and leaves with one of the surface's halogen atoms", "what_changes": "the surface", "about": "These values are gathered from the members' own records, and the series may have further members that aren't given here. A pair of members is compared in the methods that have both. The methods disagree on it if two put it in opposite orders, each by more than any stated margin, and it's otherwise too close to tell if one is within that margin. Signs are counted likewise. A percentage is null where the mean size is within the margin. Agreement between methods doesn't show that they're right.", "quantities": [{"quantity": "the barrier from the lowest earlier minimum on the surface to the saddle, in eV"}, {"quantity": "the largest rise on the whole way from the reactants to the products, any desorption included, in eV", "methods_and_checks": [{"for": ["GaF₃(01-12) at its fivefold site", "HfF₄(100)", "InF₃(01-12)", "LaF₃(0001)", "LiF(100)", "MgF₂(110)", "ScF₃(100) at its fivefold site", "SnF₄(001)", "amorphous AlOF", "amorphous Al₂O₃ with 7.2 F per nm²", "amorphous HfF₄", "amorphous HfO₂ with 6.7 F per nm²", "fluorinated monoclinic HfO₂(-111), with 18.3 F per nm²", "fluorinated monoclinic ZrO₂(-111), with 18.0 F per nm²", "fluorinated wurtzite ZnO(10-10), with 11.9 F per nm²", "fluorinated α-Al₂O₃(0001), with 10.2 F per nm²", "fluorinated α-Al₂O₃(0001), with 15.3 F per nm²", "fluorinated β-Ga₂O₃(010), with 11.6 F per nm²", "α-AlF₃(01-12) at its fivefold site", "α-AlF₃(01-12) at its sixfold site", "α-AlF₃(01-12) with one added AlF₃ unit", "β-ZrF₄(-111)", "β-ZrF₄(100)"], "about": "A model of a step in thermal atomic layer etching. Materials and reagents are varied systematically, so this pair needn't be a known or workable etch. A star marks what is bound to the surface. Each gas is the one written molecule, though some would condense or form dimers, as those of Al and Ga do strongly. Plane-wave PAW DFT on slabs in the DFT code, with no zero-point terms. A learned potential proposed the structures, r²SCAN+rVV10 converged them, and any other method is a single point on those. This sort missed our check against the temperatures at which chlorosilanes begin to exchange Cl for F on fluoride powders, which tests only an order. Over 14 cases, the path's highest point over the free reagent in r²SCAN+rVV10 put 16 of 22 like pairs (73%) in the measured order, where the mark was 75% and chance gives 50%. No other reagent or sort of surface was tested. Si(CH₃)₄, which doesn't react, lay above SiCl₄ on 5 of the 5 fluorides that have both values, where the mark was 5 of 6. No single step's measured barrier was found. RPBE has no dispersion term, so can put a state that dispersion binds, as it does a large adsorbed molecule, far too high. The methods' agreement is therefore also counted without it. On bare oxides alone, it found a lower one in 4 of 7. "}, {"for": ["amorphous SiO₂ with 4.1 F per nm²", "α-cristobalite SiO₂(101) with 4.9 F per nm²"], "about": "A model of a step in thermal atomic layer etching. Materials and reagents are varied systematically, so this pair needn't be a known or workable etch. A star marks what is bound to the surface. Each gas is the one written molecule, though some would condense or form dimers, as those of Al and Ga do strongly. Plane-wave PAW DFT on slabs in the DFT code, with no zero-point terms. A learned potential proposed the structures, r²SCAN+rVV10 converged them, and any other method is a single point on those. This sort missed our check against the temperatures at which chlorosilanes begin to exchange Cl for F on fluoride powders, which tests only an order. Over 14 cases, the path's highest point over the free reagent in r²SCAN+rVV10 put 16 of 22 like pairs (73%) in the measured order, where the mark was 75% and chance gives 50%. No other reagent or sort of surface was tested. Si(CH₃)₄, which doesn't react, lay above SiCl₄ on 5 of the 5 fluorides that have both values, where the mark was 5 of 6. No single step's measured barrier was found. RPBE has no dispersion term, so can put a state that dispersion binds, as it does a large adsorbed molecule, far too high. The methods' agreement is therefore also counted without it. A value “on a cluster” is a hybrid's on the slab, corrected to the named method on a cluster that is cut from it, and so isn't independent of that hybrid's. On bare oxides alone, it found a lower one in 4 of 7. "}]}, {"quantity": "the saddle's energy from the gas, in eV"}, {"quantity": "the reaction energy, in eV", "methods_and_checks": [{"for": ["GaF₃(01-12) at its fivefold site", "HfF₄(100)", "InF₃(01-12)", "LaF₃(0001)", "LiF(100)", "MgF₂(110)", "ScF₃(100) at its fivefold site", "SnF₄(001)", "amorphous AlOF", "amorphous Al₂O₃ with 7.2 F per nm²", "amorphous HfF₄", "amorphous HfO₂ with 6.7 F per nm²", "fluorinated monoclinic HfO₂(-111), with 18.3 F per nm²", "fluorinated monoclinic ZrO₂(-111), with 18.0 F per nm²", "fluorinated wurtzite ZnO(10-10), with 11.9 F per nm²", "fluorinated α-Al₂O₃(0001), with 10.2 F per nm²", "fluorinated α-Al₂O₃(0001), with 15.3 F per nm²", "fluorinated β-Ga₂O₃(010), with 11.6 F per nm²", "α-AlF₃(01-12) at its fivefold site", "α-AlF₃(01-12) at its sixfold site", "α-AlF₃(01-12) with one added AlF₃ unit", "β-ZrF₄(-111)", "β-ZrF₄(100)"], "about": "A model of a step in thermal atomic layer etching. Materials and reagents are varied systematically, so this pair needn't be a known or workable etch. A star marks what is bound to the surface. Each gas is the one written molecule, though some would condense or form dimers, as those of Al and Ga do strongly. Plane-wave PAW DFT on slabs in the DFT code, with no zero-point terms. A learned potential proposed the structures, r²SCAN+rVV10 converged them, and any other method is a single point on those. This sort missed our check against the temperatures at which chlorosilanes begin to exchange Cl for F on fluoride powders, which tests only an order. Over 14 cases, the path's highest point over the free reagent in r²SCAN+rVV10 put 16 of 22 like pairs (73%) in the measured order, where the mark was 75% and chance gives 50%. No other reagent or sort of surface was tested. Si(CH₃)₄, which doesn't react, lay above SiCl₄ on 5 of the 5 fluorides that have both values, where the mark was 5 of 6. No single step's measured barrier was found. RPBE has no dispersion term, so can put a state that dispersion binds, as it does a large adsorbed molecule, far too high. The methods' agreement is therefore also counted without it. On bare oxides alone, it found a lower one in 4 of 7. "}, {"for": ["amorphous SiO₂ with 4.1 F per nm²", "α-cristobalite SiO₂(101) with 4.9 F per nm²"], "about": "A model of a step in thermal atomic layer etching. Materials and reagents are varied systematically, so this pair needn't be a known or workable etch. A star marks what is bound to the surface. Each gas is the one written molecule, though some would condense or form dimers, as those of Al and Ga do strongly. Plane-wave PAW DFT on slabs in the DFT code, with no zero-point terms. A learned potential proposed the structures, r²SCAN+rVV10 converged them, and any other method is a single point on those. This sort missed our check against the temperatures at which chlorosilanes begin to exchange Cl for F on fluoride powders, which tests only an order. Over 14 cases, the path's highest point over the free reagent in r²SCAN+rVV10 put 16 of 22 like pairs (73%) in the measured order, where the mark was 75% and chance gives 50%. No other reagent or sort of surface was tested. Si(CH₃)₄, which doesn't react, lay above SiCl₄ on 5 of the 5 fluorides that have both values, where the mark was 5 of 6. No single step's measured barrier was found. RPBE has no dispersion term, so can put a state that dispersion binds, as it does a large adsorbed molecule, far too high. The methods' agreement is therefore also counted without it. A value “on a cluster” is a hybrid's on the slab, corrected to the named method on a cluster that is cut from it, and so isn't independent of that hybrid's. On bare oxides alone, it found a lower one in 4 of 7. "}], "members": [{"member": "GaF₃(01-12) at its fivefold site", "note": "F* + Ga(CH₃)₃ → CH₃* + GaF(CH₃)₂.", "r²SCAN+rVV10": 0.21, "HSE06-D3(BJ)": 0.23, "rev-vdW-DF2": 0.04, "RPBE": 0.24, "ωB97M-V": 0.19}, {"member": "HfF₄(100)", "note": "F* + Ga(CH₃)₃ → CH₃* + GaF(CH₃)₂. Its own record lists a doubt.", "r²SCAN+rVV10": 0.94, "HSE06-D3(BJ)": 0.91, "rev-vdW-DF2": 0.94, "RPBE": 1.03, "ωB97M-V": 0.93}, {"member": "InF₃(01-12)", "note": "F* + Ga(CH₃)₃ → CH₃* + GaF(CH₃)₂. Its own record lists a doubt.", "r²SCAN+rVV10": 0.28, "HSE06-D3(BJ)": 0.19, "rev-vdW-DF2": -0.01, "RPBE": 0.06, "ωB97M-V": 0.28}, {"member": "LaF₃(0001)", "note": "F* + Ga(CH₃)₃ → CH₃* + GaF(CH₃)₂. Once the gas had left, the ligand moved to another atom.", "r²SCAN+rVV10": 1.63, "HSE06-D3(BJ)": 1.6, "rev-vdW-DF2": 1.6, "RPBE": 1.73, "ωB97M-V": 1.66}, {"member": "LiF(100)", "note": "F* + Ga(CH₃)₃ → CH₃* + GaF(CH₃)₂. Once the gas had left, the ligand moved to another atom. Its own record lists a doubt.", "r²SCAN+rVV10": 2.24, "HSE06-D3(BJ)": 2.18, "rev-vdW-DF2": 2.22, "RPBE": 2.26, "ωB97M-V": 2.24}, {"member": "MgF₂(110)", "note": "F* + Ga(CH₃)₃ → CH₃* + GaF(CH₃)₂. Once the gas had left, the ligand moved to another atom. A first search with the ligand held on the reacting atom put it 0.5 eV higher in r²SCAN+rVV10. Its own record lists a doubt.", "r²SCAN+rVV10": 1.65, "HSE06-D3(BJ)": 1.61, "rev-vdW-DF2": 1.6, "RPBE": 1.65, "ωB97M-V": 1.65}, {"member": "ScF₃(100) at its fivefold site", "note": "F* + Ga(CH₃)₃ → CH₃* + GaF(CH₃)₂. Its own record lists a doubt.", "r²SCAN+rVV10": 1.41, "HSE06-D3(BJ)": 1.53, "rev-vdW-DF2": 1.42, "RPBE": 1.59, "ωB97M-V": 1.41}, {"member": "SnF₄(001)", "note": "F* + Ga(CH₃)₃ → CH₃* + GaF(CH₃)₂. The gap all but closes on the way. Its own record lists a doubt.", "r²SCAN+rVV10": -1.24, "HSE06-D3(BJ)": -1.31, "rev-vdW-DF2": -1.33, "RPBE": -1.14}, {"member": "amorphous AlOF", "note": "F* + Ga(CH₃)₃ → CH₃* + GaF(CH₃)₂. The surfaces before and after are each in the lowest form that was found with the ligand on that atom, and not the path's own. Any moves count from a rebuilt surface, 0.21 eV below the prepared one in r²SCAN+rVV10, in which the Al atom has 4 F and 2 O as neighbours. An O and an F have also traded sites about 5 Å from that atom, which gives 0.05 eV of that gain. Its own record lists a doubt.", "r²SCAN+rVV10": 0.73, "rev-vdW-DF2": 0.64, "RPBE": 0.78, "HSE06-D3(BJ)": 0.67, "ωB97M-V": 0.7}, {"member": "amorphous Al₂O₃ with 7.2 F per nm²", "note": "F* + Ga(CH₃)₃ → CH₃* + GaF(CH₃)₂. It's on the prepared surface, which can rebuild to a lower form. The surface after is in the lowest form that was found with the ligand on that atom, and not the path's own. In that form the metal atom has moved by 2.9 Å, and the value includes that. Its own record lists a doubt.", "r²SCAN+rVV10": 0.41, "rev-vdW-DF2": 0.19, "RPBE": 0.02, "HSE06-D3(BJ)": 0.43, "ωB97M-V": 0.3}, {"member": "amorphous HfF₄", "note": "F* + Ga(CH₃)₃ → CH₃* + GaF(CH₃)₂. Its own record lists a doubt.", "r²SCAN+rVV10": 0.98, "HSE06-D3(BJ)": 0.91, "rev-vdW-DF2": 0.89, "RPBE": 0.84, "ωB97M-V": 0.98}, {"member": "amorphous HfO₂ with 6.7 F per nm²", "note": "F* + Ga(CH₃)₃ → CH₃* + GaF(CH₃)₂. The whole face can rebuild to a lower form. The surfaces before and after are each in the lowest form that was found with the ligand on that atom, and not the path's own. Any moves count from a rebuilt surface, 0.21 eV below the prepared one in r²SCAN+rVV10, in which the Hf atom has 5 F and 1 O as neighbours. An O and an F beside that atom have traded sites. Its own record lists a doubt.", "r²SCAN+rVV10": 0.98, "rev-vdW-DF2": 0.96, "RPBE": 1.01, "HSE06-D3(BJ)": 0.96, "ωB97M-V": 0.97}, {"member": "amorphous SiO₂ with 4.1 F per nm²", "note": "F* + Ga(CH₃)₃ → CH₃* + GaF(CH₃)₂. It's on the prepared surface, which can rebuild to a lower form. Its own record lists a doubt.", "r²SCAN+rVV10": 0.06, "CCSD(T) on a cluster": 0.16, "HSE06-D3(BJ)": 0.04, "rev-vdW-DF2": -0.03, "RPBE": -0.01, "ωB97M-V": 0.07}, {"member": "fluorinated monoclinic HfO₂(-111), with 18.3 F per nm²", "note": "F* + Ga(CH₃)₃ → CH₃* + GaF(CH₃)₂. It's on the prepared surface, which can rebuild to a lower form. Its own record lists a doubt.", "r²SCAN+rVV10": 1.0, "HSE06-D3(BJ)": 0.93, "rev-vdW-DF2": 0.96, "RPBE": 1.09, "ωB97M-V": 0.97}, {"member": "fluorinated monoclinic ZrO₂(-111), with 18.0 F per nm²", "note": "F* + Ga(CH₃)₃ → CH₃* + GaF(CH₃)₂. It's on the prepared surface, which can rebuild to a lower form. Its own record lists a doubt.", "r²SCAN+rVV10": 0.96, "HSE06-D3(BJ)": 0.89, "rev-vdW-DF2": 0.94, "RPBE": 1.07, "ωB97M-V": 0.96}, {"member": "fluorinated wurtzite ZnO(10-10), with 11.9 F per nm²", "note": "F* + Ga(CH₃)₃ → CH₃* + GaF(CH₃)₂. It's on the prepared surface, which can rebuild to a lower form. The surface after is in the lowest form that was found with the ligand on that atom, and not the path's own. In that form the metal atom has moved by 4.5 Å, and the value includes that. In that form, 1 of the surface's own O has changed site. That state's energy includes this, on which the methods can differ much. Its own record lists a doubt.", "r²SCAN+rVV10": -0.12, "rev-vdW-DF2": -0.23, "RPBE": -0.23, "HSE06-D3(BJ)": -0.04}, {"member": "fluorinated α-Al₂O₃(0001), with 10.2 F per nm²", "note": "F* + Ga(CH₃)₃ → CH₃* + GaF(CH₃)₂. It's on the prepared surface, which can rebuild to a lower form. Its own record lists a doubt.", "r²SCAN+rVV10": 0.33, "HSE06-D3(BJ)": 0.29, "rev-vdW-DF2": 0.26, "RPBE": 0.31, "ωB97M-V": 0.31}, {"member": "fluorinated α-Al₂O₃(0001), with 15.3 F per nm²", "note": "F* + Ga(CH₃)₃ → CH₃* + GaF(CH₃)₂. Its own record lists a doubt.", "r²SCAN+rVV10": 1.61, "HSE06-D3(BJ)": 1.51, "rev-vdW-DF2": 1.5, "RPBE": 1.68, "ωB97M-V": 1.58}, {"member": "fluorinated β-Ga₂O₃(010), with 11.6 F per nm²", "note": "F* + Ga(CH₃)₃ → CH₃* + GaF(CH₃)₂. It's on the prepared surface, which can rebuild to a lower form. The surface after is in the lowest form that was found with the ligand on that atom, and not the path's own. In that form, 3 of the surface's own F have gone to new sites, and that state's energy includes this, on which the methods can differ much. Its own record lists a doubt.", "r²SCAN+rVV10": -0.35, "rev-vdW-DF2": -0.6, "RPBE": -0.78, "HSE06-D3(BJ)": -0.59, "ωB97M-V": -0.32}, {"member": "α-AlF₃(01-12) at its fivefold site", "note": "F* + Ga(CH₃)₃ → CH₃* + GaF(CH₃)₂. Its own record lists a doubt.", "r²SCAN+rVV10": 1.48, "HSE06-D3(BJ)": 1.48, "rev-vdW-DF2": 1.36, "RPBE": 1.49, "ωB97M-V": 1.45}, {"member": "α-AlF₃(01-12) at its sixfold site", "note": "F* + Ga(CH₃)₃ → CH₃* + GaF(CH₃)₂. Its own record lists a doubt.", "r²SCAN+rVV10": 0.75, "HSE06-D3(BJ)": 0.72, "rev-vdW-DF2": 0.65, "RPBE": 0.7, "ωB97M-V": 0.73}, {"member": "α-AlF₃(01-12) with one added AlF₃ unit", "note": "F* + Ga(CH₃)₃ → CH₃* + GaF(CH₃)₂. Its own record lists a doubt.", "r²SCAN+rVV10": 0.46, "HSE06-D3(BJ)": 0.43, "rev-vdW-DF2": 0.37, "RPBE": 0.35, "ωB97M-V": 0.44}, {"member": "α-cristobalite SiO₂(101) with 4.9 F per nm²", "note": "F* + Ga(CH₃)₃ → CH₃* + GaF(CH₃)₂.", "r²SCAN+rVV10": 0.02, "CCSD(T) on a cluster": 0.1, "HSE06-D3(BJ)": -0.01, "rev-vdW-DF2": -0.07, "RPBE": -0.01, "ωB97M-V": 0.02}, {"member": "β-ZrF₄(-111)", "note": "F* + Ga(CH₃)₃ → CH₃* + GaF(CH₃)₂.", "r²SCAN+rVV10": 1.09, "HSE06-D3(BJ)": 1.1, "rev-vdW-DF2": 1.1, "RPBE": 1.17, "ωB97M-V": 1.12}, {"member": "β-ZrF₄(100)", "note": "F* + Ga(CH₃)₃ → CH₃* + GaF(CH₃)₂. Its own record lists a doubt.", "r²SCAN+rVV10": 1.01, "HSE06-D3(BJ)": 0.98, "rev-vdW-DF2": 1.03, "RPBE": 1.15, "ωB97M-V": 1.03}], "agreement": {"margin": 0.03, "all methods but RPBE and CCSD(T) on a cluster": {"on_each_member's_sign": {"agree": 22, "disagree": 0, "too_close_to_tell": 3}, "on_each_pair's_order": {"agree": 274, "disagree": 4, "too_close_to_tell": 22}}, "all methods": {"on_each_member's_sign": {"agree": 21, "disagree": 1, "too_close_to_tell": 3}, "on_each_pair's_order": {"agree": 268, "disagree": 8, "too_close_to_tell": 24}}, "HSE06-D3(BJ) against r²SCAN+rVV10": {"on_each_member's_sign": {"agree": 24, "disagree": 0, "too_close_to_tell": 1}, "on_each_pair's_order": {"agree": 280, "disagree": 2, "too_close_to_tell": 18}, "mean_difference": -0.0352, "mean_absolute_difference_as_percent_of_the_mean_size": 6.3, "mean_absolute_difference_in_changes_between_members_as_percent_of_their_mean_size": 7.8}, "rev-vdW-DF2 against r²SCAN+rVV10": {"on_each_member's_sign": {"agree": 22, "disagree": 0, "too_close_to_tell": 3}, "on_each_pair's_order": {"agree": 280, "disagree": 4, "too_close_to_tell": 16}, "mean_difference": -0.0848, "mean_absolute_difference_as_percent_of_the_mean_size": 10.0, "mean_absolute_difference_in_changes_between_members_as_percent_of_their_mean_size": 10.2}, "ωB97M-V against r²SCAN+rVV10": {"on_each_member's_sign": {"agree": 22, "disagree": 0, "too_close_to_tell": 1}, "on_each_pair's_order": {"agree": 237, "disagree": 0, "too_close_to_tell": 16}, "mean_difference": -0.00913, "mean_absolute_difference_as_percent_of_the_mean_size": 2.2, "mean_absolute_difference_in_changes_between_members_as_percent_of_their_mean_size": 4.1}, "RPBE against r²SCAN+rVV10": {"on_each_member's_sign": {"agree": 22, "disagree": 0, "too_close_to_tell": 3}, "on_each_pair's_order": {"agree": 275, "disagree": 6, "too_close_to_tell": 19}, "mean_difference": -0.0188, "mean_absolute_difference_as_percent_of_the_mean_size": 12.2, "mean_absolute_difference_in_changes_between_members_as_percent_of_their_mean_size": 18.7}, "CCSD(T) on a cluster against r²SCAN+rVV10": {"on_each_member's_sign": {"agree": 1, "disagree": 0, "too_close_to_tell": 1}, "on_each_pair's_order": {"agree": 1, "disagree": 0}, "mean_difference": 0.09, "mean_absolute_difference_as_percent_of_the_mean_size": 225.0, "mean_absolute_difference_in_changes_between_members_as_percent_of_their_mean_size": 50.0}}}, {"quantity": "the adsorption energy, in eV", "methods_and_checks": [{"for": ["HfF₄(100)", "InF₃(01-12)", "LaF₃(0001)", "LiF(100)", "MgF₂(110)", "ScF₃(100) at its fivefold site", "SnF₄(001)", "amorphous AlOF", "amorphous Al₂O₃ with 7.2 F per nm²", "amorphous HfF₄", "amorphous HfO₂ with 6.7 F per nm²", "fluorinated monoclinic HfO₂(-111), with 18.3 F per nm²", "fluorinated monoclinic ZrO₂(-111), with 18.0 F per nm²", "fluorinated wurtzite ZnO(10-10), with 11.9 F per nm²", "fluorinated α-Al₂O₃(0001), with 10.2 F per nm²", "fluorinated α-Al₂O₃(0001), with 15.3 F per nm²", "fluorinated β-Ga₂O₃(010), with 11.6 F per nm²", "α-AlF₃(01-12) at its fivefold site", "α-AlF₃(01-12) at its sixfold site", "α-AlF₃(01-12) with one added AlF₃ unit", "β-ZrF₄(-111)", "β-ZrF₄(100)"], "about": "A model of a step in thermal atomic layer etching. Materials and reagents are varied systematically, so this pair needn't be a known or workable etch. A star marks what is bound to the surface. Each gas is the one written molecule, though some would condense or form dimers, as those of Al and Ga do strongly. Plane-wave PAW DFT on slabs in the DFT code, with no zero-point terms. A learned potential proposed the structures, r²SCAN+rVV10 converged them, and any other method is a single point on those. This sort missed our check against the temperatures at which chlorosilanes begin to exchange Cl for F on fluoride powders, which tests only an order. Over 14 cases, the path's highest point over the free reagent in r²SCAN+rVV10 put 16 of 22 like pairs (73%) in the measured order, where the mark was 75% and chance gives 50%. No other reagent or sort of surface was tested. Si(CH₃)₄, which doesn't react, lay above SiCl₄ on 5 of the 5 fluorides that have both values, where the mark was 5 of 6. No single step's measured barrier was found. RPBE has no dispersion term, so can put a state that dispersion binds, as it does a large adsorbed molecule, far too high. The methods' agreement is therefore also counted without it. On bare oxides alone, it found a lower one in 4 of 7. "}, {"for": ["amorphous SiO₂ with 4.1 F per nm²", "α-cristobalite SiO₂(101) with 4.9 F per nm²"], "about": "A model of a step in thermal atomic layer etching. Materials and reagents are varied systematically, so this pair needn't be a known or workable etch. A star marks what is bound to the surface. Each gas is the one written molecule, though some would condense or form dimers, as those of Al and Ga do strongly. Plane-wave PAW DFT on slabs in the DFT code, with no zero-point terms. A learned potential proposed the structures, r²SCAN+rVV10 converged them, and any other method is a single point on those. This sort missed our check against the temperatures at which chlorosilanes begin to exchange Cl for F on fluoride powders, which tests only an order. Over 14 cases, the path's highest point over the free reagent in r²SCAN+rVV10 put 16 of 22 like pairs (73%) in the measured order, where the mark was 75% and chance gives 50%. No other reagent or sort of surface was tested. Si(CH₃)₄, which doesn't react, lay above SiCl₄ on 5 of the 5 fluorides that have both values, where the mark was 5 of 6. No single step's measured barrier was found. RPBE has no dispersion term, so can put a state that dispersion binds, as it does a large adsorbed molecule, far too high. The methods' agreement is therefore also counted without it. A value “on a cluster” is a hybrid's on the slab, corrected to the named method on a cluster that is cut from it, and so isn't independent of that hybrid's. On bare oxides alone, it found a lower one in 4 of 7. "}], "members": [{"member": "HfF₄(100)", "note": "F* + Ga(CH₃)₃ → CH₃* + GaF(CH₃)₂. The gas is bound as an adduct, by its Ga to the surface's F. Its own record lists a doubt.", "r²SCAN+rVV10": -1.08, "HSE06-D3(BJ)": -0.94, "rev-vdW-DF2": -0.76, "RPBE": 0.29, "ωB97M-V": -1.01}, {"member": "InF₃(01-12)", "note": "F* + Ga(CH₃)₃ → CH₃* + GaF(CH₃)₂. The gas is bound as an adduct, by its Ga to the surface's F. A ligand has all but passed to the surface. Its own record lists a doubt.", "r²SCAN+rVV10": -1.39, "HSE06-D3(BJ)": -1.32, "rev-vdW-DF2": -1.27, "RPBE": -0.41, "ωB97M-V": -1.28}, {"member": "LaF₃(0001)", "note": "F* + Ga(CH₃)₃ → CH₃* + GaF(CH₃)₂. The gas is bound as an adduct, by its Ga to the surface's F. Once the gas had left, the ligand moved to another atom.", "r²SCAN+rVV10": -1.08, "HSE06-D3(BJ)": -1.1, "rev-vdW-DF2": -0.78, "RPBE": 0.22, "ωB97M-V": -1.07}, {"member": "LiF(100)", "note": "F* + Ga(CH₃)₃ → CH₃* + GaF(CH₃)₂. The gas is bound as an adduct, by its Ga to the surface's F. Once the gas had left, the ligand moved to another atom. Its own record lists a doubt.", "r²SCAN+rVV10": -0.79, "HSE06-D3(BJ)": -0.95, "rev-vdW-DF2": -0.55, "RPBE": 0.25, "ωB97M-V": -0.71}, {"member": "MgF₂(110)", "note": "F* + Ga(CH₃)₃ → CH₃* + GaF(CH₃)₂. The gas is bound as an adduct, by its Ga to the surface's F. Once the gas had left, the ligand moved to another atom. Its own record lists a doubt.", "r²SCAN+rVV10": -1.05, "HSE06-D3(BJ)": -1.01, "rev-vdW-DF2": -0.76, "RPBE": 0.2, "ωB97M-V": -0.99}, {"member": "ScF₃(100) at its fivefold site", "note": "F* + Ga(CH₃)₃ → CH₃* + GaF(CH₃)₂. The gas is bound as an adduct, by its Ga to the surface's F. Its own record lists a doubt.", "r²SCAN+rVV10": -1.44, "HSE06-D3(BJ)": -1.28, "rev-vdW-DF2": -1.02, "RPBE": 0.06, "ωB97M-V": -1.37}, {"member": "SnF₄(001)", "note": "F* + Ga(CH₃)₃ → CH₃* + GaF(CH₃)₂. The gap all but closes on the way. Its own record lists a doubt.", "r²SCAN+rVV10": -0.56, "HSE06-D3(BJ)": -0.37, "rev-vdW-DF2": -0.45, "RPBE": 0.42}, {"member": "amorphous AlOF", "note": "No reliable value was found."}, {"member": "amorphous Al₂O₃ with 7.2 F per nm²", "note": "No reliable value was found."}, {"member": "amorphous HfF₄", "note": "F* + Ga(CH₃)₃ → CH₃* + GaF(CH₃)₂. The gas is bound as an adduct, by its Ga to the surface's F. Its own record lists a doubt.", "r²SCAN+rVV10": -0.97, "HSE06-D3(BJ)": -0.9, "rev-vdW-DF2": -0.69, "RPBE": 0.21, "ωB97M-V": -0.9}, {"member": "amorphous HfO₂ with 6.7 F per nm²", "note": "F* + Ga(CH₃)₃ → CH₃* + GaF(CH₃)₂. The gas is bound as an adduct, by its Ga to the surface's O. The whole face can rebuild to a lower form. Its starting surface lies 0.2 eV above its lowest form. Its own record lists a doubt.", "r²SCAN+rVV10": -1.27, "HSE06-D3(BJ)": -1.34, "rev-vdW-DF2": -0.93, "RPBE": 0.37, "ωB97M-V": -1.28}, {"member": "amorphous SiO₂ with 4.1 F per nm²", "note": "F* + Ga(CH₃)₃ → CH₃* + GaF(CH₃)₂. It's on the prepared surface, which can rebuild to a lower form. Its own record lists a doubt.", "r²SCAN+rVV10": -0.62, "CCSD(T) on a cluster": -0.61, "HSE06-D3(BJ)": -0.65, "rev-vdW-DF2": -0.51, "RPBE": 0.31, "ωB97M-V": -0.63}, {"member": "fluorinated monoclinic HfO₂(-111), with 18.3 F per nm²", "note": "F* + Ga(CH₃)₃ → CH₃* + GaF(CH₃)₂. It's on the prepared surface, which can rebuild to a lower form. Its own record lists a doubt. ", "r²SCAN+rVV10": -0.58, "HSE06-D3(BJ)": -0.64, "rev-vdW-DF2": -0.42, "RPBE": 0.25, "ωB97M-V": -0.6}, {"member": "fluorinated monoclinic ZrO₂(-111), with 18.0 F per nm²", "note": "F* + Ga(CH₃)₃ → CH₃* + GaF(CH₃)₂. It's on the prepared surface, which can rebuild to a lower form. Its own record lists a doubt. ", "r²SCAN+rVV10": -0.57, "HSE06-D3(BJ)": -0.63, "rev-vdW-DF2": -0.41, "RPBE": 0.27, "ωB97M-V": -0.58}, {"member": "fluorinated wurtzite ZnO(10-10), with 11.9 F per nm²", "note": "F* + Ga(CH₃)₃ → CH₃* + GaF(CH₃)₂. The gas is bound as an adduct, by its Ga to the surface's F. It's on the prepared surface, which can rebuild to a lower form. Its own record lists a doubt. In the adsorbed complex, from which the barrier counts, a ligand has all but passed to Zn133, which has moved 1.9 Å from its site and let go of O117. So the adsorption energy includes most of that transfer, and the barrier its undoing. ", "HSE06-D3(BJ)": -0.95, "rev-vdW-DF2": -0.93, "RPBE": -0.27}, {"member": "fluorinated α-Al₂O₃(0001), with 10.2 F per nm²", "note": "F* + Ga(CH₃)₃ → CH₃* + GaF(CH₃)₂. The gas is bound as an adduct, by its Ga to the surface's F. A ligand has all but passed to the surface. It's on the prepared surface, which can rebuild to a lower form. Its own record lists a doubt.", "HSE06-D3(BJ)": -1.02, "rev-vdW-DF2": -0.83, "RPBE": 0.05, "ωB97M-V": -1.0}, {"member": "fluorinated α-Al₂O₃(0001), with 15.3 F per nm²", "note": "F* + Ga(CH₃)₃ → CH₃* + GaF(CH₃)₂. Its own record lists a doubt.", "r²SCAN+rVV10": -0.4, "HSE06-D3(BJ)": -0.49, "rev-vdW-DF2": -0.33, "RPBE": 0.24, "ωB97M-V": -0.42}, {"member": "fluorinated β-Ga₂O₃(010), with 11.6 F per nm²", "note": "F* + Ga(CH₃)₃ → CH₃* + GaF(CH₃)₂. The gas is bound as an adduct, by its Ga to the surface's F. A ligand has all but passed to the surface. It's on the prepared surface, which can rebuild to a lower form. Its own record lists a doubt.", "r²SCAN+rVV10": -1.36, "HSE06-D3(BJ)": -1.21, "rev-vdW-DF2": -1.11, "RPBE": 0.08, "ωB97M-V": -1.28}, {"member": "α-AlF₃(01-12) at its fivefold site", "note": "F* + Ga(CH₃)₃ → CH₃* + GaF(CH₃)₂. The gas is bound as an adduct, by its Ga to the surface's F. Its own record lists a doubt.", "r²SCAN+rVV10": -1.49, "HSE06-D3(BJ)": -1.35, "rev-vdW-DF2": -1.21, "RPBE": -0.2, "ωB97M-V": -1.39}, {"member": "α-AlF₃(01-12) at its sixfold site", "note": "F* + Ga(CH₃)₃ → CH₃* + GaF(CH₃)₂. The gas is bound as an adduct, by its Ga to the surface's F. Its own record lists a doubt.", "r²SCAN+rVV10": -1.49, "HSE06-D3(BJ)": -1.35, "rev-vdW-DF2": -1.21, "RPBE": -0.21, "ωB97M-V": -1.39}, {"member": "α-AlF₃(01-12) with one added AlF₃ unit", "note": "F* + Ga(CH₃)₃ → CH₃* + GaF(CH₃)₂. The gas is bound as an adduct, by its Ga to the surface's F. Its own record lists a doubt.", "r²SCAN+rVV10": -1.47, "HSE06-D3(BJ)": -1.33, "rev-vdW-DF2": -1.17, "RPBE": -0.14, "ωB97M-V": -1.37}, {"member": "α-cristobalite SiO₂(101) with 4.9 F per nm²", "note": "F* + Ga(CH₃)₃ → CH₃* + GaF(CH₃)₂.", "r²SCAN+rVV10": -0.43, "CCSD(T) on a cluster": -0.4, "HSE06-D3(BJ)": -0.42, "rev-vdW-DF2": -0.32, "RPBE": 0.25, "ωB97M-V": -0.42}, {"member": "β-ZrF₄(-111)", "note": "F* + Ga(CH₃)₃ → CH₃* + GaF(CH₃)₂.", "r²SCAN+rVV10": -0.62, "HSE06-D3(BJ)": -0.65, "rev-vdW-DF2": -0.47, "RPBE": 0.23, "ωB97M-V": -0.62}, {"member": "β-ZrF₄(100)", "note": "F* + Ga(CH₃)₃ → CH₃* + GaF(CH₃)₂. The gas is bound as an adduct, by its Ga to the surface's F. Its own record lists a doubt.", "r²SCAN+rVV10": -0.95, "HSE06-D3(BJ)": -0.83, "rev-vdW-DF2": -0.65, "RPBE": 0.39, "ωB97M-V": -0.87}]}]}